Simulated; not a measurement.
{"material": "amorphous Zn₅₄Ge₂₆W₂₀ oxide", "nominal_atomic_percent": {"Ge": 9.77, "O": 62.41, "W": 7.52, "Zn": 20.3}, "how_its_cells_were_made": "The learned potential PET-MAD-S 1.6 cooled 6 melts of about 99 atoms (starting temperature 3000 to 4000 K) at 66 to 87 K/ps, with its pressure corrected to DFT's, to 45% of their starting temperature, and then to 300 K in a few ps. VASP, in r²SCAN+rVV10 without spin, then relaxed each glass's atoms and volume at 0 K. Springs kept the hot anions from pairing. So fast a quench leaves more disorder than a real glass has, and the composition may really crystallise or unmix.", "cell": "Number 6 of 6. One cell's values scatter about the glass's.", "atoms_in_the_cell": {"Ge": 9, "O": 62, "W": 8, "Zn": 20}, "structure": {"method": "A learned potential's quench, last relaxed in r²SCAN+rVV10 by our DFT code.", "cubic_cell_side_angstrom": 11.125, "positions_angstrom": {"Ge": [[1.35, 2.77, 4.82], [9.65, 10.36, 9.48], [4.9, 8.59, 1.14], [0.06, 6.17, 5.69], [6.42, 5.96, 0.07], [7.3, 9.32, 8.61], [7.41, 3.75, 9.43], [2.97, 5.5, 4.7], [5.69, 0.05, 10.39]], "O": [[1.28, 5.96, 4.4], [4.54, 9.21, 6.43], [8.12, 6.26, 11.0], [0.54, 7.66, 2.19], [2.2, 8.96, 4.3], [7.31, 0.19, 10.99], [10.84, 4.76, 6.62], [10.6, 1.02, 8.79], [9.76, 0.97, 2.17], [0.43, 7.72, 6.45], [4.84, 1.52, 10.05], [8.14, 3.15, 10.88], [10.94, 3.36, 4.28], [9.26, 2.07, 6.5], [4.71, 10.21, 0.35], [3.93, 4.04, 7.96], [1.87, 0.35, 10.64], [1.31, 7.97, 10.44], [8.62, 9.44, 1.85], [8.08, 5.26, 6.01], [10.92, 10.83, 6.3], [9.64, 4.67, 1.99], [6.69, 0.19, 6.02], [3.14, 8.41, 1.24], [4.39, 0.05, 4.36], [0.02, 4.65, 10.39], [5.99, 4.81, 9.89], [5.03, 2.68, 3.11], [3.03, 3.13, 1.11], [11.0, 9.53, 8.74], [4.14, 0.98, 7.04], [2.26, 8.62, 7.92], [2.78, 3.78, 5.03], [8.62, 4.78, 8.67], [6.74, 2.59, 8.26], [3.97, 5.67, 3.28], [3.46, 6.54, 6.0], [7.64, 6.57, 3.35], [1.08, 2.25, 6.58], [8.47, 10.69, 8.09], [6.1, 7.06, 5.36], [5.86, 10.29, 8.86], [1.82, 1.4, 3.91], [3.09, 5.53, 10.84], [9.88, 11.02, 11.05], [7.11, 0.46, 2.61], [8.19, 3.26, 3.79], [0.4, 2.63, 1.03], [5.54, 7.48, 11.05], [6.1, 5.15, 1.61], [6.94, 7.73, 8.05], [8.58, 8.27, 5.92], [9.91, 6.43, 4.5], [4.27, 6.7, 8.63], [2.2, 3.43, 9.8], [1.24, 10.46, 1.91], [5.63, 8.57, 2.66], [10.36, 6.93, 8.68], [10.56, 9.56, 3.97], [1.33, 5.25, 1.59], [1.65, 6.0, 8.43], [8.52, 8.96, 9.84]], "W": [[0.81, 7.93, 8.73], [7.91, 6.78, 5.13], [0.9, 9.18, 3.1], [1.44, 3.92, 0.33], [4.94, 10.91, 6.0], [3.25, 5.33, 9.01], [8.39, 11.08, 1.47], [10.78, 1.26, 7.06]], "Zn": [[9.35, 4.66, 0.08], [7.64, 1.22, 7.34], [3.59, 1.62, 3.44], [5.47, 6.87, 3.43], [9.95, 2.82, 2.64], [5.17, 7.35, 7.05], [0.35, 0.7, 0.71], [10.63, 4.94, 8.53], [4.44, 4.14, 2.02], [2.61, 8.31, 6.06], [9.29, 3.82, 5.39], [2.06, 6.89, 0.86], [3.06, 1.78, 10.7], [10.88, 5.91, 2.77], [8.44, 6.77, 9.1], [2.45, 9.87, 0.19], [10.26, 9.09, 5.83], [6.76, 2.12, 3.43], [7.79, 4.77, 2.58], [4.78, 2.39, 8.25]]}}, "density": {"method": "The volume that VASP's r²SCAN+rVV10 gave after the learned potential's quench.", "known_error": "It was 4% from the measured density (root mean square) in 45 oxide glasses and dense films.", "g_per_cm3": 5.34}, "thermal_conductivity": {"method": "Calculated by the harmonic theory of Allen and Feldman, in r²SCAN+rVV10 without spin, by our plane-wave PAW DFT code. That relaxed the cell's atoms again at its volume, to 0.003 eV/Å, and found its force constants by perturbation theory, at 500 eV and Γ. They were interpolated to 4×4×4 wavevectors, with the long-ranged forces of the Born charges. A mode's diffusivity sums its couplings to the others by the heat flux, and we gave that sum's delta function a Gaussian's standard deviation of 0.98 meV, which is four spacings of the lower half of the modes. The modes have Bose–Einstein statistics, and the structure is frozen at every temperature. Anharmonicity, the long free paths of sound waves, any electrons' heat and a film's interfaces are left out.", "known_error": "It usually reads low, and it failed its check on films. For about 55 bulk oxide glasses at room temperature, it gave a median 0.8 of the measured value, and 0.65 to 1.1 for eight in ten. About a quarter of those were measured as diffusivities, which we multiplied by our own heat capacities. For 19 oxide and nitride films the median was 0.8 too, but that range was 0.5 to 1.6, and it predicted the changes between one laboratory's films no better than assuming none. In–Zn and In–Ga–Zn oxides read 0.45 to 0.75, and no oxide of Hf or Zr could be checked. Other temperatures are nearly unchecked, and the cold values can be much lower still, as Si₃N₄'s was at 100 K.", "at_300_k_w_per_m_k": 0.509, "along_x_y_and_z_at_300_k_w_per_m_k": [0.545, 0.525, 0.458], "by_temperature_w_per_m_k": {"100 K": 0.324, "150 K": 0.402, "200 K": 0.45, "250 K": 0.484, "300 K": 0.509, "400 K": 0.542, "500 K": 0.562, "600 K": 0.575}}, "dielectric_response": {"method": "Perturbation theory in r²SCAN+rVV10 by our DFT code, on a shifted 2×2×2 mesh, with the ions' part from the harmonic modes at Γ. One soft mode can dominate that part in a cell.", "known_error": "These weren't themselves checked against measurements. In 356 oxide cells both constants were a median 2% above those of a method in VASP, whose static constant erred by about 25% against measured oxides. That one was 1.6 to 1.8 times too high for five of nine films with much La or Zr, and only 0.4 to 0.6 of the four highest measured constants, those of Nb₂O₅, SrTa₂O₆, LaLuO₃ and a bismuth borate.", "electronic_dielectric_constant": 3.43, "static_dielectric_constant": 9.99, "mean_born_charges_e": {"Ge": 3.29, "O": -1.81, "W": 4.77, "Zn": 2.22}}, "run_times": ["r²SCAN+rVV10 relaxation, perturbation theory with a field and Allen–Feldman sums in our DFT code (99 atoms): 652 s on 16 vCPUs (AMD EPYC)."]}